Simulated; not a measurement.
{"formula": "CaRuGa4", "space_group": "Pmma", "property": "relaxed structure and formation energy", "method": {"name": "r²SCAN", "program": "dft", "known_error": "On alloys and other crystals with few anions or none in our tests, it missed measured formation enthalpies by 0.05 eV per atom and volumes by 1.5% on average. Its competing phases and elements may have used any of our builds. Put on one zero, their energies agreed within 0.13 meV per atom in nine of ten, but about one magnetic run in fifty ended in another state."}, "notes": ["A learned potential took the relaxation's first steps, and DFT finished it. No distortion of lower symmetry was looked for, except any that an order of spins or orbitals brings, so the crystal may be unstable against one.", "The hull is built from a list of measured and predicted phases of these elements, in the same method. Most of those were relaxed by a learned potential and then loosely by DFT, which in a few left the potential's cell as it was.", "In our tests the cohesive energies of 22 transition metals missed by 0.4 eV per atom on average, and a compound carries its elements' errors in proportion.", "The states at the Fermi level are averaged over about 0.1 eV.", "A label such as Ga1 counts that element's sites, in the structure's order.", "The formation energy is relative to fcc Ca, hcp Ru and α-Ga.", "Our list of phases has no other structure of this formula, so none was compared."], "values": {"formation_energy_eV_per_atom": -0.438, "energy_above_hull_meV_per_atom": 82, "cohesive_energy_eV_per_atom": 3.73, "band_gap_eV": 0.0, "states_at_fermi_level_per_eV_per_atom": 0.47, "unenhanced_sommerfeld_coefficient_mJ_per_K2_per_mol_of_atoms": 1.1, "density_g_per_cm3": 6.35, "volume_Å3_per_atom": 18.3, "magnetic_order": "none", "dimensions_of_bonding": 3, "is_polar": false, "nearest_neighbours_Å": {"Ru–Ga": 2.37, "Ca–Ru": 3.01}, "neighbours": {"Ca": "1 Ru at 3.01 Å and 12 Ga at 3.04 to 3.29 Å", "Ru": "8 Ga (2 at 2.37, 4 at 2.60 and 2 at 2.66 Å) and 1 Ca at 3.01 Å", "Ga1": "2 Ru at 2.37 Å (180° apart), 8 Ga (4 at 2.82 and 4 at 3.04 Å) and 2 Ca at 3.26 Å [distorted cuboctahedron]", "Ga2": "2 Ru at 2.66 Å, 8 Ga (4 at 2.82, 2 at 2.92 and 2 at 3.08 Å) and 2 Ca at 3.04 Å [distorted cuboctahedron]", "Ga3": "2 Ru at 2.60 Å, 6 Ga at 2.80 to 3.08 Å and 4 Ca (2 at 3.22 and 2 at 3.29 Å)"}, "lowest_mixture_of_other_formulas": [{"formula": "CaGa2", "space_group": "P6_3/mmc", "share_of_atoms": 0.5, "formation_energy_eV_per_atom": -0.601, "structure_is_from": "the Materials Project"}, {"formula": "RuGa2", "space_group": "Fddd", "share_of_atoms": 0.5, "formation_energy_eV_per_atom": -0.439, "structure_is_from": "the Materials Project"}], "energy_above_that_mixture_meV_per_atom": 82}, "structure": {"cell": {"a": 7.74, "b": 4.051, "c": 7.002}, "sites": [["Ca", "2e", 0.25, 0, 0.3747], ["Ru", "2e", 0.25, 0, 0.805], ["Ga", "2a", 0, 0, 0], ["Ga", "2f", 0.25, 0.5, 0.0509], ["Ga", "4j", 0.0685, 0.5, 0.6849]], "relaxed_in": "r²SCAN", "before_relaxation": {"source": "a calculated one from the Alexandria database", "space_group": "Pmma", "cell": {"a": 7.819, "b": 4.091, "c": 7.049}, "sites": [["Ca", "2e", 0.25, 0, 0.3756], ["Ru", "2e", 0.25, 0, 0.8029], ["Ga", "2a", 0, 0, 0], ["Ga", "2f", 0.25, 0.5, 0.0515], ["Ga", "4j", 0.0679, 0.5, 0.6838]]}}, "notes_on_the_results": {"notes": ["No lower state came from starting with parallel or opposed spins."]}, "run_times": {"relaxation_and_ground_state": ["The learned potential PET-MAD, first guess at the structure, which DFT may not use (12 atoms): 16 s on 4 vCPUs (AMD EPYC).", "r²SCAN single point, 7 runs (12 atoms): from 19 s (160 k-points, light settings) to 58 s (160 k-points, spin-polarised, light settings) on 4 vCPUs (Intel Xeon), summing to 4.0 min.", "r²SCAN single point, 4 runs (24 atoms, spin-polarised, light settings): from 9 s to 13 s (both of those: 80 k-points) on 16 vCPUs (AMD EPYC), summing to 46 s.", "r²SCAN relaxation, 2 runs (12 atoms): 15 s (384 k-points, 4 steps) and 18 s (168 k-points, 7 steps) on 16 vCPUs.", "r²SCAN single point with band energies (12 atoms, 224 k-points, bands at 198 k-points): 8 s on 16 vCPUs (AMD EPYC).", "Together these used 40 vCPU-minutes."]}}